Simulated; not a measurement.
{"material": "amorphous SiO₂/largely crystalline HfO₂ with an oxide layer of 75% Ac and 25% Y", "family": "dipole layers between amorphous silica and largely crystalline hafnia", "design": {"dopant": "Y", "codopant": "Ac", "share": 75}, "added_cations_1e14_per_cm2": {"Ac": 5.44, "Y": 1.81}, "method": "Learned potentials made this structure. NEP89 quenched the two films, and PET-MAD relaxed them, and then, with every mass set to 25 u, melted the middle of the stack at 5000 K, held it at 3200 K for 4.5 ps, cooled it to 1400 K in 9 ps and then to 100 K, and relaxed it. r²SCAN at 500 eV (PAW, Γ point, dipole correction) then relaxed it for up to 12 steps, towards 0.12 eV/Å. Atoms tagged 0 stayed where the potentials put them, and those tagged 2 moved as one body. The undoped stacks' and crystalline oxides' values were calculated beforehand in the DFT code, with the same PAW files. A threshold shift is the vacuum step of a blank, which is the same stack with a layer of HfO₂, less this stack's.", "check_against_measurements": "This method missed its check: for six elements, differences between mean shifts were 0.32 V off, where 0.25 was allowed and predicting no change gives 0.44. That supports a large change's direction, and not its size. The other quantities are unchecked. No measured shift was compared for Ac. Measured with Y alone, in other stacks: −0.14 V for 0.1 nm of its oxide, and −0.22 V for 0.7 nm (Zheng et al., IEEE Transactions on Electron Devices, 2022).", "limits": "There is no silicon channel, gate metal or fixed charge, and the layer was put at the interface by hand. The potentials have no explicit long-range electrostatics. PET-MAD's energies favour large dipoles more than r²SCAN's do, so it probably exaggerates differences between layers. The slab's free faces can set its gap. The melt's height is fixed by an assumed volume for each oxide, which the added thickness mostly repeats.", "note": "This is one small glass. Its step scatters from glass to glass by 0.6 to 1.2 V, depending on the layer, so only the mean of many is a prediction. A state's shares are as the DFT code divides it among the atoms, and another division would give other shares.", "zero_of_the_shifts": "The blank only adds HfO₂ to HfO₂, which should shift nothing, yet its vacuum step lies 0.26 ± 0.05 V from that of the stack with no layer, for an unknown cause. So the zero of these shifts is unsure by about that much, and those from the blank were mostly more negative than the measured ones.", "threshold_shift_of_all_cells_V": {"mean": -0.555, "standard_error": 0.07, "cells": 128, "mean_from_the_stack_with_no_layer": -0.291}, "r2SCAN": {"vacuum_step_hafnia_less_silica_eV": -1.384, "slab_gap_eV": 4.189, "highest_filled_state_shares": {"O": 0.96, "Si": 0.03, "Hf": 0.0, "Ac": 0.01, "Y": 0.0}, "lowest_empty_state_shares": {"O": 0.45, "Si": 0.0, "Hf": 0.55, "Ac": 0.0, "Y": 0.0}, "threshold_shift_V": -0.539, "largest_force_left_eV_per_angstrom": 0.158, "dopants": {"Ac": {"effective_coordination_number": 5.86, "oxygen_bond_angstrom": 2.55, "share_of_its_oxygens_on_Si": 0.64, "share_of_its_oxygens_on_Hf": 0.43}, "Y": {"effective_coordination_number": 5.2, "oxygen_bond_angstrom": 2.262, "share_of_its_oxygens_on_Si": 0.78, "share_of_its_oxygens_on_Hf": 0.33}}, "Si_O_Si_bridges": 39, "oxygens_on_one_Si": 19, "O_O_bonds": 0}, "structure_from_the_learned_potentials": {"cell_angstrom": [10.5, 10.5, 30.0], "elements": "O O O O O Si O Si O O O O Si O Si O Si O Si O O O O Si O Si Si Si O Si O O O Si O Si Si O Si Si O O Si O O Si O Si O O O O O O O Si Si O O O O Si O O O O O O Si O O Si O O O O Hf O Hf Hf Hf Hf O O O O O O O Hf O O O O O O Hf O Hf Hf O O O O O O Hf O O O O Hf O Hf O O O Hf O Hf O O O O Hf O O O O O Hf Hf Hf O O Hf Hf O O Hf O Hf Hf Hf O Ac O Ac O Ac Y O O O O O O Ac O Ac Y Ac O O", "tags": "11101000101010011001111111101001000111111101001000110011101000000100001011211122222121222121112122121111212211212121222222112212221211111211211211111111111111111111", "positions_angstrom": [[5.716, 8.514, 10.722], [2.186, 7.826, 10.154], [1.425, 4.983, 15.804], [7.817, 4.798, 8.218], [6.688, 1.335, 15.579], [1.522, 1.25, 6.468], [5.402, 3.393, 7.961], [4.64, 0.647, 6.599], [8.452, 0.771, 11.863], [2.52, 8.545, 5.647], [4.066, 4.283, 10.065], [1.077, 5.396, 6.948], [4.906, 0.394, 9.726], [9.558, 6.74, 8.179], [8.636, 4.002, 7.062], [9.202, 1.107, 9.348], [8.29, 1.253, 16.0], [3.071, 0.876, 6.353], [10.462, 2.067, 8.821], [9.331, 5.13, 13.132], [8.979, 2.502, 15.202], [1.064, 4.725, 11.773], [7.516, 6.786, 9.834], [5.25, 4.528, 13.714], [6.547, 0.467, 10.059], [1.673, 7.994, 11.705], [7.272, 8.08, 10.773], [1.106, 8.886, 6.365], [1.046, 10.373, 14.916], [4.436, 5.568, 5.966], [0.708, 10.421, 5.905], [0.661, 2.686, 10.149], [4.964, 9.688, 5.965], [10.241, 6.297, 6.76], [1.336, 2.779, 5.862], [5.435, 0.26, 15.185], [1.377, 8.93, 15.544], [8.402, 9.199, 10.296], [4.153, 3.12, 11.209], [8.139, 0.316, 10.322], [8.779, 10.298, 15.498], [0.201, 7.125, 11.901], [2.011, 4.146, 6.494], [1.093, 9.424, 12.12], [1.316, 8.785, 7.991], [4.153, 4.334, 8.446], [2.729, 2.859, 11.987], [5.995, 3.208, 6.437], [0.04, 7.7, 5.982], [4.352, 5.691, 7.587], [2.826, 7.397, 12.688], [4.177, 1.288, 15.163], [7.597, 3.036, 6.331], [9.241, 5.176, 6.093], [3.504, 9.977, 9.768], [1.138, 3.111, 11.631], [10.196, 5.587, 11.826], [9.753, 3.099, 7.803], [9.399, 5.176, 10.44], [5.626, 4.54, 5.572], [3.855, 8.33, 7.886], [4.02, 8.399, 6.256], [4.667, 7.1, 5.52], [5.421, 1.825, 5.833], [1.115, 1.322, 8.012], [7.533, 7.873, 12.38], [2.792, 3.655, 7.847], [5.012, 0.698, 8.183], [2.661, 8.774, 8.909], [3.067, 4.83, 5.452], [0.286, 2.447, 12.827], [8.626, 5.834, 9.148], [5.715, 9.992, 13.81], [5.823, 0.241, 20.825], [2.235, 2.026, 24.546], [9.313, 5.733, 20.86], [6.202, 6.791, 17.759], [5.683, 5.284, 20.846], [7.485, 8.424, 24.119], [2.233, 5.838, 23.024], [0.484, 8.425, 24.122], [0.485, 3.174, 24.122], [7.485, 6.951, 22.731], [9.322, 0.656, 20.739], [0.484, 9.676, 22.537], [1.979, 8.363, 20.374], [0.485, 1.702, 22.732], [5.736, 7.279, 24.546], [0.485, 4.426, 22.539], [7.53, 4.971, 20.175], [9.232, 9.718, 24.493], [3.883, 2.693, 20.048], [2.224, 5.689, 20.892], [5.27, 3.62, 12.311], [9.234, 2.026, 24.545], [1.19, 3.13, 19.453], [3.985, 8.424, 24.123], [7.484, 1.701, 22.731], [7.243, 8.651, 20.672], [5.734, 5.838, 23.024], [8.552, 1.283, 17.642], [2.328, 0.428, 20.875], [8.086, 2.995, 19.782], [5.496, 8.135, 21.116], [2.234, 7.277, 24.548], [7.434, 9.686, 18.969], [5.733, 0.588, 23.021], [9.234, 7.277, 24.547], [3.445, 4.881, 18.401], [0.595, 6.148, 18.421], [3.982, 4.424, 22.54], [0.511, 9.994, 20.464], [7.484, 9.675, 22.536], [3.847, 4.596, 20.372], [3.982, 9.674, 22.538], [4.67, 7.937, 18.763], [2.232, 9.719, 24.496], [2.234, 0.589, 23.022], [0.485, 6.952, 22.732], [9.234, 0.589, 23.02], [5.734, 2.028, 24.546], [5.734, 4.47, 24.498], [2.545, 2.546, 17.208], [5.048, 6.11, 13.496], [7.484, 3.173, 24.122], [3.984, 1.702, 22.733], [4.602, 6.791, 16.45], [3.984, 6.95, 22.735], [7.482, 4.425, 22.538], [2.231, 4.468, 24.499], [6.988, 1.121, 19.459], [9.235, 5.838, 23.023], [0.569, 6.732, 20.278], [1.56, 8.954, 17.173], [0.152, 7.878, 15.193], [3.906, 9.176, 20.431], [2.637, 1.55, 19.062], [9.234, 4.467, 24.495], [2.899, 8.419, 15.195], [3.733, 8.741, 17.182], [5.735, 9.719, 24.495], [9.894, 2.34, 18.976], [1.56, 4.445, 17.792], [3.984, 3.173, 24.123], [5.698, 1.702, 18.246], [9.326, 8.949, 17.488], [4.505, 1.694, 10.619], [9.49, 9.313, 13.18], [3.543, 10.245, 18.67], [1.98, 2.054, 14.794], [3.068, 6.262, 14.708], [6.602, 4.127, 14.504], [7.39, 6.968, 19.506], [0.609, 0.648, 18.764], [5.263, 9.687, 16.398], [3.92, 4.129, 14.596], [10.057, 3.707, 17.52], [8.202, 2.859, 12.982], [7.893, 7.119, 16.702], [5.118, 3.342, 16.796], [5.172, 8.193, 12.754], [9.441, 5.35, 15.684], [6.572, 4.89, 18.202], [9.841, 8.409, 19.978]]}, "structure_after_r2SCAN": {"cell_angstrom": [10.5, 10.5, 30.0], "elements": "O O O O O Si O Si O O O O Si O Si O Si O Si O O O O Si O Si Si Si O Si O O O Si O Si Si O Si Si O O Si O O Si O Si O O O O O O O Si Si O O O O Si O O O O O O Si O O Si O O O O Hf O Hf Hf Hf Hf O O O O O O O Hf O O O O O O Hf O Hf Hf O O O O O O Hf O O O O Hf O Hf O O O Hf O Hf O O O O Hf O O O O O Hf Hf Hf O O Hf Hf O O Hf O Hf Hf Hf O Ac O Ac O Ac Y O O O O O O Ac O Ac Y Ac O O", "tags": "11101000101010011001111111101001000111111101001000110011101000000100001011211122222121222121112122121111212211212121222222112212221211111211211211111111111111111111", "positions_angstrom": [[5.668, 9.015, 10.232], [2.159, 7.774, 10.095], [1.168, 4.839, 15.505], [7.817, 4.798, 8.218], [6.2, 1.238, 15.258], [1.522, 1.25, 6.468], [5.402, 3.393, 7.961], [4.64, 0.647, 6.599], [8.443, 0.723, 11.825], [2.52, 8.545, 5.647], [4.097, 4.177, 10.052], [1.077, 5.396, 6.948], [5.035, 0.194, 9.721], [9.558, 6.74, 8.179], [8.636, 4.002, 7.062], [9.306, 1.099, 9.365], [7.813, 1.045, 15.591], [3.071, 0.876, 6.353], [10.462, 2.067, 8.821], [9.282, 5.177, 13.035], [8.644, 2.162, 14.761], [1.102, 4.826, 11.698], [7.443, 6.861, 9.668], [5.234, 4.585, 13.56], [6.689, 0.759, 9.887], [1.526, 8.046, 11.586], [7.144, 8.241, 10.461], [1.106, 8.886, 6.365], [0.472, 10.134, 14.855], [4.436, 5.568, 5.966], [0.708, 10.421, 5.905], [0.697, 2.84, 10.025], [4.964, 9.688, 5.965], [10.241, 6.297, 6.76], [1.336, 2.779, 5.862], [4.939, 0.159, 14.903], [0.83, 8.679, 15.472], [8.383, 9.25, 10.137], [4.18, 2.957, 11.164], [8.176, 0.374, 10.262], [8.137, 10.03, 15.133], [0.07, 7.163, 11.741], [2.011, 4.146, 6.494], [0.952, 9.472, 11.978], [1.316, 8.785, 7.991], [4.153, 4.334, 8.446], [2.707, 2.834, 11.884], [5.995, 3.208, 6.437], [0.04, 7.7, 5.982], [4.352, 5.691, 7.587], [2.665, 7.418, 12.555], [3.682, 1.176, 14.933], [7.597, 3.036, 6.331], [9.241, 5.176, 6.093], [3.421, 9.98, 9.729], [1.16, 3.202, 11.516], [10.18, 5.6, 11.774], [9.753, 3.099, 7.803], [9.313, 5.144, 10.44], [5.626, 4.54, 5.572], [3.855, 8.33, 7.886], [4.02, 8.399, 6.256], [4.667, 7.1, 5.52], [5.421, 1.825, 5.833], [1.115, 1.322, 8.012], [7.1, 7.954, 12.048], [2.792, 3.655, 7.847], [5.012, 0.698, 8.183], [2.661, 8.774, 8.909], [3.067, 4.83, 5.452], [0.174, 2.562, 12.602], [8.626, 5.834, 9.148], [5.149, 9.884, 13.515], [5.143, 0.282, 20.576], [1.733, 1.913, 24.231], [8.817, 5.62, 20.567], [5.682, 6.616, 17.51], [5.196, 5.179, 20.543], [6.982, 8.311, 23.804], [1.731, 5.725, 22.709], [-0.018, 8.312, 23.807], [-0.017, 3.061, 23.806], [6.983, 6.838, 22.416], [8.801, 0.481, 20.473], [-0.018, 9.563, 22.222], [1.484, 8.263, 20.08], [-0.017, 1.59, 22.416], [5.233, 7.166, 24.23], [-0.017, 4.312, 22.224], [7.051, 4.798, 19.875], [8.73, 9.605, 24.178], [3.446, 2.624, 19.645], [1.724, 5.569, 20.59], [5.307, 3.538, 12.237], [8.731, 1.913, 24.23], [0.684, 3.006, 19.138], [3.483, 8.311, 23.807], [6.981, 1.588, 22.416], [6.938, 8.362, 20.414], [5.232, 5.724, 22.708], [8.174, 1.084, 17.219], [1.81, 0.344, 20.589], [7.677, 2.866, 19.475], [5.11, 8.107, 20.822], [1.732, 7.164, 24.232], [6.937, 9.544, 18.839], [5.231, 0.475, 22.706], [8.732, 7.164, 24.232], [2.983, 4.844, 18.108], [0.07, 5.978, 18.112], [3.48, 4.311, 22.225], [0.026, 9.849, 20.144], [6.982, 9.562, 22.22], [3.362, 4.508, 20.053], [3.48, 9.561, 22.223], [4.173, 7.806, 18.522], [1.73, 9.606, 24.18], [1.731, 0.476, 22.707], [-0.018, 6.839, 22.417], [8.732, 0.476, 22.705], [5.232, 1.915, 24.231], [5.231, 4.356, 24.182], [2.104, 2.426, 16.97], [4.901, 6.12, 13.19], [6.982, 3.06, 23.807], [3.482, 1.589, 22.417], [4.16, 6.708, 16.173], [3.482, 6.837, 22.42], [6.98, 4.312, 22.223], [1.729, 4.356, 24.183], [6.547, 0.966, 19.372], [8.732, 5.725, 22.708], [0.09, 6.609, 19.94], [1.053, 8.738, 17.082], [-0.436, 7.694, 15.106], [3.494, 9.105, 20.126], [2.114, 1.442, 18.809], [8.732, 4.354, 24.18], [2.313, 8.182, 15.054], [3.256, 8.613, 16.933], [5.232, 9.606, 24.18], [9.41, 2.215, 18.546], [1.132, 4.334, 17.445], [3.482, 3.06, 23.808], [5.435, 1.488, 17.996], [8.742, 8.894, 17.204], [4.552, 1.49, 10.696], [9.246, 9.207, 13.009], [3.071, 10.159, 18.375], [1.432, 1.829, 14.61], [2.822, 6.106, 14.445], [6.649, 4.335, 14.314], [6.929, 6.768, 19.214], [0.119, 0.514, 18.468], [4.751, 9.575, 16.102], [3.931, 4.135, 14.43], [9.655, 3.537, 17.099], [8.042, 2.955, 12.609], [7.324, 7.019, 16.477], [4.609, 3.106, 16.617], [4.84, 8.174, 12.362], [8.89, 5.325, 15.501], [6.106, 4.716, 17.933], [9.303, 8.257, 19.758]]}, "run_times": ["melt and quench of 2 cells with the learned potential PET-MAD, 64 runs (164 atoms): 2,298 to 8,428 s each on 4 vCPUs (AMD EPYC, Intel Xeon).", "r²SCAN relaxation, 128 runs (164 atoms): 363 to 3,059 s each on 16 vCPUs (AMD EPYC, Intel Xeon).", "HSE06 single point, 4 runs (164 atoms): 1,008 to 1,417 s each on 16 vCPUs (AMD EPYC, Intel Xeon)."]}